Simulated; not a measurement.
{"step": "CH3CH2C* → CH3CHC* + H*", "face": "C49-TiSi₂(021)", "about": "Part of a network of reactions for the thermal atomic layer deposition of TiSi2 on itself. The slab was cut from the crystal at rev-vdW-DF2's lattice (a = 3.537, b = 13.585, c = 3.572 Å), and is 8.6 Å thick, with its lowest 56% of atoms held and Si outermost. In rev-vdW-DF2 it had the lowest surface energy, by only 0.1%, of 34 endings of 9 low-index faces that aren't polar, each in its smallest cell, at chemical potentials midway between those of the film's equilibria with its two neighbouring solids. In rev-vdW-DF2's tests of this slab with Cl, CO and an adatom, a finer k-mesh than the energies' moved an energy of adsorption by up to 0.010 eV (0.7%), a wider cell (where the site was the same) by 0.01 eV (0.8%), and more held layers by 0.04 eV (3.3%), where the percentages are of those energies' mean size. By rev-vdW-DF2's static energies this ending would take up more Si even at the film's Si-poor limit, so a lone fragment here binds to a face that would probably be partly covered. The solid TiSi2 of a cycle's reactions is the usual form, against which this one's static energy is -0.015 eV an atom in rev-vdW-DF2. The film is taken to be this form of the crystal, though it may grow in another, or be amorphous.", "method": "Plane-wave PAW DFT in our DFT code. rev-vdW-DF2 made the structures and vibrations, from starts that learned potentials proposed, and r²SCAN+rVV10, optB88-vdW and RPBE are single points on those structures. optB88-vdW is close kin to rev-vdW-DF2, so their agreement shows little, and RPBE has no dispersion, so it binds large fragments too weakly. A star marks what is adsorbed. Each fragment is alone in its cell on a clean face, where a film that grows is crowded and rough. Energies are electronic, with no zero-point energy unless they say so. The slab is Ti30Si60, with its lowest 50 atoms held, in a cell of 1.36 nm² by 25 Å, with a dipole correction. Its k-mesh is 2×2 shifted for structures and 3×3 for energies, which are extrapolated from a Gaussian smearing of 0.2 eV. Each energy had a search for lower electronic states. rev-vdW-DF2's also tested for a magnet, and the other methods have spin only where it found one. Wavenumbers are with the slab held still, so by the reduced mass the stretch of a bond to one of its atoms is too low, by up to about half where that atom is much the lighter. Reactants and products are each at their lowest found, and apart, from runs that aren't among those timed here. Atoms count as bonded within 1.22 times the sum of their covalent radii plus 0.1 Å, and hollows of different stacking aren't told apart.", "search": "The learned potential PET-MAD began 18 scans and 40 guesses with the bonds half made, and refined the lowest, which it also tried at 24 other places. Another learned potential climbed from 32 copies of the lowest tops. DFT tried 2 of the lowest paths, and a lower one may exist. Moves between sites and conformers are taken to be faster than the step. One calculator jumped between all these structures, which is the likely cause of any warning on its trajectory's energy.", "known_errors": ["Against 15 barriers of small molecules on Ru, Rh, Ir and NiAl, derived from measurements (three are those of functionals that match molecular beams, one of them RPBE), the mean absolute error was 0.41 eV (46% of the mean size) in rev-vdW-DF2, 0.50 (55%) in r²SCAN+rVV10, 0.35 (39%) in optB88-vdW and 0.16 (18%) in RPBE. On average rev-vdW-DF2 put the 7 from the gas 0.56 eV (77%) too low, the 5 splittings on the surface 0.29 eV (31%) too low and the 3 recombinations 0.28 eV (22%) too high. In rev-vdW-DF2, 29 differences between them of over 0.2 eV (0.87 on average) were 58% off, and 86% had the right sign. So rev-vdW-DF2 missed our pass mark (0.2 eV and 25%, with differences under 50% off and 85% right in sign). RPBE met it. Trends between faces are barely tested. No measured case had a halogen, a precursor or a large ligand, or was on Mo or a silicide.", "A random 162 steps were searched again on PET-MAD alone, about three times as hard and from another seed. In rev-vdW-DF2 its top was over 0.1 eV lower (about 14% of a typical barrier) in 24, and that much higher in 11. Only 10 of the lower ones were converged saddles that lead to the products, and those were at most 0.5 eV lower.", "As a test of the program alone, VASP made r²SCAN+rVV10 single points on the same structures for 1099 steps of smaller fragments without spin. Its barriers differed from our DFT code's by a mean 0.004 eV (0.6% of their mean size), and by at most 0.03."], "outcome": "The top is a saddle that was converged on DFT's forces, with a negative curvature along its mode. DFT relaxations from its two sides gave the structures before and after it. Those could stop at 0.05 eV/Å, so either may be a shelf and no true minimum.", "top_above_the_reactants_eV": {"rev-vdW-DF2": 1.03, "r²SCAN+rVV10": 1.18, "optB88-vdW": 1.09, "RPBE": 1.23, "range": "0.20 eV, 18% of their mean size (0.15 eV without RPBE)"}, "reaction_energy_eV": {"rev-vdW-DF2": 0.31, "r²SCAN+rVV10": 0.3, "optB88-vdW": 0.33, "RPBE": 0.41, "range": "0.11 eV, 33% of their mean size (0.03 eV without RPBE)", "signs": "agree"}, "rates": {"about": "By transition-state theory, at kT/h over the highest in free energy of the top and the two sides, with no tunnelling, diffusion or count of equivalent paths. Where two fragments meet, a constant is per site, and is to be multiplied by both coverages. The adsorbate's atoms vibrate harmonically on a rigid slab, with imaginary modes and those under 50 cm⁻¹ raised to that, which understates the entropy of what is loosely bound.", "°C": [200, 300, 400], "forward": {"rev-vdW-DF2_zero_point_change_to_the_top_eV": -0.16, "rev-vdW-DF2_prefactor_over_the_top_at_300_°C_per_s": "1.4e+12", "log10_rate_constant_per_s": {"rev-vdW-DF2": [2.7, 4.4, 5.6], "r²SCAN+rVV10": [1.2, 3.2, 4.5], "optB88-vdW": [2.2, 4.0, 5.2], "RPBE": [0.6, 2.7, 4.1], "range": [2.1, 1.7, 1.5], "range_without_RPBE": [1.5, 1.2, 1.1]}}, "backward": {"rev-vdW-DF2_zero_point_change_to_the_top_eV": -0.01, "rev-vdW-DF2_prefactor_over_the_top_at_300_°C_per_s": "5.6e+12", "log10_rate_constant_per_s": {"rev-vdW-DF2": [5.1, 6.4, 7.4], "r²SCAN+rVV10": [3.5, 5.1, 6.3], "optB88-vdW": [4.7, 6.2, 7.2], "RPBE": [4.0, 5.6, 6.6], "range": [1.6, 1.3, 1.1], "range_without_RPBE": [1.6, 1.3, 1.1]}}}, "in_rev-vdW-DF2": {"apart": {"CH3CH2C*": "C to 2 Si and 2 Ti", "CH3CHC*": "C to 2 Si and 2 Ti; C to 1 Si", "H*": "H to 1 Si"}, "along_the_path": {"before": {"eV_against_the_top_on_the_structures_mesh": -0.22, "parting_C2–H4_Å": 1.15, "bonded": "C to 1 Si and 2 Ti; C to 1 Ti"}, "top": {"eV_against_the_top_on_the_structures_mesh": 0.0, "parting_C2–H4_Å": 1.44, "bonded": "C to 1 Si and 2 Ti; C to 1 Ti; H to 1 Si and 1 Ti"}, "after": {"eV_against_the_top_on_the_structures_mesh": -0.31, "parting_C2–H4_Å": 2.34, "bonded": "C to 1 Si and 2 Ti; H to 1 Si"}}, "at_the_top": {"bonds_to_the_slab_Å": {"C1–Si(s)": [1.83], "C1–Ti(s)": [2.16, 2.28], "C2–Ti(s)": [2.59], "H4–Si(s)": [1.86], "H4–Ti(s)": [1.97]}, "own_bonds_Å": {"C1–C2": 1.42, "C2–H3": 1.11, "C2–C5": 1.52, "C5–H6": 1.1, "C5–H7": 1.1, "C5–H8": 1.1}, "bader_charge_e": -1.44, "bader_charges_e": {"C1": -1.27, "C2": -0.06, "H3": 0.04, "H4": -0.22, "C5": 0.03, "H6": 0.01, "H7": 0.01, "H8": 0.02}, "work_function_eV": {"clean": 4.95, "with_it": 4.56}, "d_band_centre_of_the_bonded_atoms_when_clean_eV": 1.01, "largest_move_of_a_slab_atom_Å": 0.32, "wavenumbers_cm-1": "806i 116 134 219 247 283 436 472 547 769 922 1016 1060 1102 1233 1325 1352 1372 1424 1435 2897 2931 2996 3021", "structure_Å": "C1 0.00 0.00 0.49; C2 0.08 -1.09 1.40; H3 -0.90 -1.56 1.62; H4 0.40 -2.26 0.63; C5 1.01 -1.12 2.59; H6 1.96 -0.61 2.38; H7 1.23 -2.15 2.91; H8 0.52 -0.60 3.43; Ti(s) 1.17 -1.34 -0.94; Ti(s) -1.32 0.86 -0.98; Si(s) 1.25 1.29 0.10; Si(s) -0.46 -3.49 -0.49"}}, "run_times": ["a search for a fragment's poses with the learned potential PET-MAD (98 atoms): 470 s on 16 vCPUs (Intel Xeon).", "a search for a step's saddles with the learned potential PET-MAD (98 atoms): 1,752 s on 16 vCPUs (Intel Xeon).", "rev-vdW-DF2 search for a saddle and its ends in our DFT code, with the learned potential PET-MAD choosing the steps (98 atoms): 1,344 s on 16 vCPUs (Intel Xeon).", "rev-vdW-DF2 relaxation of a slab in our DFT code (90 atoms): 52 s on 16 vCPUs (Intel Xeon).", "rev-vdW-DF2 single point on a slab in our DFT code, with a search for lower electronic states, 3 runs (90 to 98 atoms): 31 to 446 s each on 16 vCPUs (AMD EPYC, Intel Xeon).", "r²SCAN+rVV10 single point on a slab in our DFT code, with a search for lower electronic states, 2 runs (90 to 98 atoms): 119 to 164 s each on 16 vCPUs (AMD EPYC).", "optB88-vdW single point on a slab in our DFT code, with a search for lower electronic states, 2 runs (90 to 98 atoms): 33 to 162 s each on 16 vCPUs (AMD EPYC, Intel Xeon).", "RPBE single point on a slab in our DFT code, with a search for lower electronic states, 2 runs (90 to 98 atoms): 44 to 69 s each on 16 vCPUs (AMD EPYC, Intel Xeon).", "searches for saddles and their ends with a learned potential, and not DFT (98 atoms): 21 s on one shared H100.", "rev-vdW-DF2 force constants of an adsorbate by finite differences in our DFT code, 2 runs (98 atoms): 460 to 2,604 s each on 16 vCPUs (AMD EPYC, Intel Xeon)."]}